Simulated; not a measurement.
{"formula": "ZrOsGe", "space_group": "P-62m", "property": "relaxed structure and formation energy", "method": {"name": "r²SCAN", "program": "dft", "known_error": "On alloys and other crystals with few anions or none in our tests, it missed measured formation enthalpies by 0.05 eV per atom and volumes by 1.5% on average. Its competing phases and elements may have used one too. Put on one zero, their energies agreed within 0.13 meV per atom in nine of ten, but about one magnetic run in fifty ended in another state."}, "notes": ["A learned potential took the relaxation's first steps, and DFT finished it. No distortion of lower symmetry was looked for, except any that an order of spins or orbitals brings, so the crystal may be unstable against one.", "The values with spin–orbit coupling rest on a further run, with no atom moved. All the others leave it out.", "The hull is built from a list of measured and predicted phases of these elements, in the same method. Most of those were relaxed by a learned potential and then loosely by DFT, which in a few left the potential's cell as it was.", "In our tests the cohesive energies of 22 transition metals missed by 0.4 eV per atom on average, and a compound carries its elements' errors in proportion.", "The states at the Fermi level are averaged over about 0.1 eV.", "A label such as Ge1 counts that element's sites, in the structure's order.", "The formation energy is relative to ω-Zr (lower in r²SCAN than its usual form), hcp Os and diamond Ge.", "A real form can lie above another if it is made at high pressure or temperature. DFT can also misrank two forms, as r²SCAN puts rutile above anatase, and hcp Co above bcc."], "structure": {"cell": {"a": 6.729, "c": 3.814}, "sites": [["Zr", "3f", 0.4162, 0, 0], ["Os", "3g", 0.7553, 0, 0.5], ["Ge", "1a", 0, 0, 0], ["Ge", "2d", "1/3", "2/3", 0.5]], "relaxed_in": "r²SCAN", "before_relaxation": {"source": "a calculated one from the Materials Project", "space_group": "P-62m", "cell": {"a": 6.737, "c": 3.808}, "sites": [["Zr", "3f", 0.4172, 0, 0], ["Os", "3g", 0.7551, 0, 0.5], ["Ge", "1a", 0, 0, 0], ["Ge", "2d", "1/3", "2/3", 0.5]]}}, "values": {"formation_energy_eV_per_atom": -0.687, "energy_above_hull_meV_per_atom": 21, "cohesive_energy_eV_per_atom": 6.58, "band_gap_eV": 0.0, "states_at_fermi_level_per_eV_per_atom": 0.44, "unenhanced_sommerfeld_coefficient_mJ_per_K2_per_mol_of_atoms": 1.05, "density_g_per_cm3": 11.79, "volume_Å3_per_atom": 16.62, "magnetic_order": "none", "formation_energy_with_spin_orbit_eV_per_atom": -0.678, "band_gap_with_spin_orbit_eV": 0.0, "states_at_fermi_level_with_spin_orbit_per_eV_per_atom": 0.46, "dimensions_of_bonding": 3, "is_polar": false, "nearest_neighbours_Å": {"Os–Ge": 2.52, "Zr–Ge": 2.78}, "neighbours": {"Zr": "5 Ge (4 at 2.78 and 1 at 2.80 Å), 6 Os (2 at 2.97 and 4 at 3.10 Å) and 4 Zr at 3.50 Å", "Os": "4 Ge (2 at 2.52 and 2 at 2.59 Å), 2 Os at 2.85 Å and 6 Zr (2 at 2.97 and 4 at 3.10 Å)", "Ge1": "6 Os at 2.52 Å and 3 Zr at 2.80 Å", "Ge2": "3 Os at 2.59 Å and 6 Zr at 2.78 Å"}, "shortest_distances_of_other_pairs_Å": {"Ge–Ge": 3.81}, "lowest_mixture_of_other_formulas": [{"formula": "Zr4Os7Ge6", "space_group": "Im-3m", "share_of_atoms": 0.675, "formation_energy_eV_per_atom": -0.524, "structure_is_from": "Alexandria"}, {"formula": "Zr5Ge4", "space_group": "P4_12_12", "share_of_atoms": 0.214, "formation_energy_eV_per_atom": -0.921, "structure_is_from": "the Materials Project"}, {"formula": "ZrOs", "space_group": "Pm-3m", "share_of_atoms": 0.111, "formation_energy_eV_per_atom": -0.625, "structure_is_from": "the Materials Project"}], "energy_above_that_mixture_meV_per_atom": -66}, "notes_on_the_results": {"notes": ["The crystal lies 21 meV per atom above another structure of this formula, one built by analogy with a form of ZrRuGe, in space group Ima2. That structure has a formation energy of −0.708 eV per atom and 16.6 Å³ per atom, and is listed with 18 atoms in its primitive cell. On its own mesh of k-points, that structure's gap is zero in r²SCAN.", "The relaxed crystal is itself among the listed phases, one from the Materials Project, and the Materials Project or the COD lists a sample in its space group.", "No lower state came from starting with parallel spins."]}, "run_times": {"relaxation_and_ground_state": ["r²SCAN single point, 5 runs (9 atoms): from 12 s (243 k-points, light settings) to 25 s (832 k-points) on 4 vCPUs (AMD EPYC), summing to 97 s.", "r²SCAN relaxation (9 atoms, 360 k-points, 5 steps): 27 s on 4 vCPUs (AMD EPYC).", "r²SCAN single point with band energies (9 atoms, 360 k-points, bands at 144 k-points): 36 s on 4 vCPUs (AMD EPYC).", "r²SCAN single point with density of states (9 atoms, 200 k-points, 1,600-point k-mesh for the density of states): 26 s on 4 vCPUs (AMD EPYC).", "r²SCAN+SOC single point with density of states (9 atoms, 200 k-points, 1,600-point k-mesh for the density of states): 30 s on 16 vCPUs (AMD EPYC).", "Together these used 20 vCPU-minutes."]}}